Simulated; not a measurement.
{"molecule": "HfCl3(NSi2H6)", "what": "The cross section and rate for the ionisation of trichloro(disilylamido)hafnium by electrons, with its polarisability, in the gas", "formula": "H6Cl3HfNSi2", "ligands": {"NSi2H6": "disilylamido"}, "about": "Each species is calculated as one molecule in vacuum, in its lowest form found. Molecules are chosen to fill series, and some have never been made.", "note": "HfCl3(NSi2H6) has 1 further Hf–Si contact at a bonding distance (2.94 Å).", "series": ["The ions of MCl3(NSi2H6), in the gas", "The ions of HfCl3X, in the gas"], "method": {"structure": "The lowest form found of the neutral, a singlet, from starts that the learned potential OrbMol-v2 proposed. It was relaxed in ωB97X-D3(BJ), in PySCF.", "cross_section": "The binary-encounter-Bethe (BEB) model of Kim and Rudd (Phys. Rev. A 50, 3954), a formula with no fitted constant, on the binding and kinetic energies of Hartree–Fock orbitals from PySCF 2.15.1. Those are in def2-TZVP. The level with the largest share (97%) of the orbital that ωB97X-D3(BJ)'s ion lacks is moved to ωB97M-V's vertical ionisation energy, as is any that lies above that, and the others keep Hartree–Fock's energies, which are often too deep. The rates depend strongly on those levels, so they're rougher than the peak. It's the total over all the ions that a collision gives, but leaves out excitation followed by autoionisation. Orbitals of like energies are listed together. Atoms beyond Ne have that basis uncontracted, and SBKJC core potentials, after Huo and Kim (Chem. Phys. Lett. 319, 576). Ionisation from those cores is left out.", "on_G₀W₀'s_levels": "The same sum, on ωB97X-D3(BJ)'s orbitals in that basis, with their binding energies from PySCF's G₀W₀ (density-fitted, by analytic continuation), and with no level moved. Each estimates a band of the photoelectron spectrum, without spin–orbit coupling, though beyond about 20 eV a real band often breaks up into satellites. Levels that DFT puts deeper than 40 eV only keep DFT's energies, and are marked so. A level's make-up is Löwdin's, in the free atoms' orbitals.", "dipole_and_polarisability": "ωB97M-V without its VV10 term, in PySCF, with all electrons in x2c-TZVPPall and diffuse functions. The polarisability is the electronic part alone, from the dipole in small static fields."}, "checks_against_measurements": ["On 1 measured peak cross section of a transition metal's compound, BEB on Hartree–Fock's levels is off by 0.30 Å² (2.0%), but that is too few to judge. BEB on G₀W₀'s levels is off by 9.7%.", "The rates, and the cross sections away from the peak, aren't checked.", "On 23 measured first photoelectron bands of transition metals' compounds (mostly closed shells), G₀W₀ is off by a mean of 0.25 eV (2.6%) and at most 0.7 eV, which passes the limit of 5% that was set beforehand. Their deeper levels aren't checked.", "On 16 measured polarisabilities (of hydrides, halides, three metallocenes and OsO4), ωB97M-V is off by a mean of 0.31 Å³ (3.6%), which passes the limit of 6% that was set beforehand, as do its trends. It had no case like this one, so this counts as unchecked."], "vertical_ionisation_energy_eV": {"ωB97M-V": 10.28, "PBE0-D3(BJ)": 9.97, "r²SCAN-D4": 9.76, "B2GP-PLYP-D3(BJ)": 10.32, "CCSD(T)": 10.42}, "Hartree–Fock_orbitals_[binding_eV,kinetic_eV,electrons]": [[11.6, 31.2, 2, "moved to the ionisation energy"], [12.6, 24.2, 4], [12.9, 22.7, 4], [13.3, 23.5, 2], [13.5, 20.6, 4], [13.8, 17.5, 2], [14.0, 23.7, 4], [14.3, 25.2, 2], [14.6, 25.4, 2], [15.1, 20.1, 2], [15.4, 26.5, 2], [16.1, 22.9, 2], [19.1, 15.9, 2], [21.1, 15.5, 2], [29.3, 16.2, 6], [30.7, 46.0, 2], [47.0, 42.9, 6], [83.6, 33.2, 2], [423.3, 601.9, 2]], "BEB_cross_section_Å²": {"12 eV": 0.218, "15 eV": 2.05, "20 eV": 7.53, "30 eV": 14.9, "50 eV": 20.5, "70 eV": 21.6, "100 eV": 20.8, "200 eV": 16.1, "500 eV": 9.29, "1000 eV": 5.58}, "its_peak": {"eV": 70, "Å²": 21.6}, "BEB_rate_coefficient_for_Maxwellian_electrons_m³_per_s": {"kT = 2 eV": {"value": 3e-16, "with_the_methods'_highest_and_lowest_ionisation_energies": [2.9e-16, 3.4e-16]}, "kT = 3 eV": {"value": 3.2e-15, "with_the_methods'_highest_and_lowest_ionisation_energies": [3.1e-15, 3.4e-15]}, "kT = 5 eV": {"value": 2.5e-14, "with_the_methods'_highest_and_lowest_ionisation_energies": [2.5e-14, 2.6e-14]}, "kT = 10 eV": {"value": 1.4e-13, "with_the_methods'_highest_and_lowest_ionisation_energies": [1.4e-13, 1.5e-13]}}, "on_G₀W₀'s_levels": {"G₀W₀_levels_[binding_eV,kinetic_eV,electrons,make-up]": [[10.7, 32.3, 2, "51% N 2p, 28% H 1s"], [11.7, 24.8, 4, "84% Cl 3p"], [12.1, 23.2, 4, "62% Cl 3p"], [12.4, 24.2, 2, "70% Cl 3p"], [12.7, 20.6, 4, "62% Cl 3p"], [13.0, 19.0, 2, "39% Cl 3p, 32% H 1s"], [13.0, 23.6, 4, "61% Cl 3p"], [13.2, 25.6, 2, "67% Cl 3p"], [13.5, 25.6, 2, "64% Cl 3p"], [14.0, 20.1, 2, "32% Si 3p, 29% N 2p"], [14.2, 26.6, 2, "38% N 2p, 24% H 1s"], [14.8, 22.0, 2, "26% N 2p, 26% H 1s"], [17.7, 16.9, 2, "42% H 1s, 34% Si 3s"], [19.2, 15.1, 2, "39% Si 3s, 28% H 1s"], [24.5, 16.1, 4, "91% Cl 3s"], [24.7, 18.0, 2, "80% Cl 3s"], [25.7, 44.2, 2, "56% N 2s"], [42.6, 42.9, 6, "97% Hf 5p", "DFT's"], [74.9, 33.6, 2, "97% Hf 5s", "DFT's"], [392.2, 601.4, 2, "100% N 1s", "DFT's"]], "BEB_cross_section_Å²": {"12 eV": 0.203, "15 eV": 3.3, "20 eV": 9.58, "30 eV": 17.7, "50 eV": 23.6, "70 eV": 24.4, "100 eV": 23.3, "200 eV": 17.9, "500 eV": 10.2, "1000 eV": 6.11}, "its_peak": {"eV": 68, "Å²": 24.4}, "BEB_rate_coefficient_for_Maxwellian_electrons_m³_per_s": {"kT = 2 eV": 4.2e-16, "kT = 3 eV": 4.3e-15, "kT = 5 eV": 3.2e-14, "kT = 10 eV": 1.7e-13}, "agreement": "Its first level, at 10.70 eV, is 4% above ωB97M-V's vertical ionisation energy. Its peak is 13% above that on Hartree–Fock's levels, and its rate at kT = 3 eV is 36% above theirs."}, "in_ωB97M-V": {"dipole_moment_D": 2.47, "mean_polarisability_Å³": 20.5}, "atoms_in_ωB97X-D3(BJ)_Å": "Hf 0.000 0.000 0.000; Cl -1.161 -1.755 1.028; Cl -1.532 1.279 -1.200; Cl 1.156 1.415 1.465; Si 2.345 -1.639 -0.667; N 1.190 -0.659 -1.479; Si 1.152 -0.333 -3.182; H 1.869 -1.490 0.757; H 3.735 -1.134 -0.754; H 2.287 -3.073 -1.034; H 1.290 1.122 -3.432; H -0.118 -0.817 -3.774; H 2.293 -1.050 -3.815", "run_times": ["ωB97X-D3(BJ) relaxations of a neutral species, with its vibrations, and its single points in four functionals and with spin–orbit coupling, and its ions at that structure, its Hartree–Fock orbitals and its dipole in small fields, in PySCF (13 atoms): 1,854 s on 8 vCPUs (AMD EPYC).", "ωB97X-D3(BJ) single points of a neutral and its cation, with the neutral's Hartree–Fock orbitals and G0W0 levels, in PySCF (13 atoms): 191 s on 8 vCPUs (Intel Xeon)."]}